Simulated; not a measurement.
{"step": "Rh(hfac)(CO)2* → Rh(hfac)(CO)* + CO*", "covered_by": "C2H5*, 7 in the cell, or 4.5 a nm²", "abbreviations": {"hfac": "hexafluoroacetylacetonate, C5HO2F6"}, "face": "Rh(111)", "about": "Part of a network of reactions for the thermal atomic layer deposition of Rh on itself. The slab was cut from the crystal at rev-vdW-DF2's lattice (a = 3.811 Å), and is 6.6 Å thick, with its lowest 50% of atoms held. In rev-vdW-DF2's tests of this slab with Cl, CO and an adatom, a finer k-mesh than the energies' moved an energy of adsorption by up to 0.01 eV (0.6%), a wider cell (where the site was the same) by 0.04 eV (2.1%), and more held layers by 0.06 eV (3.0%), where the percentages are of those energies' mean size. The clean slab has no moment in rev-vdW-DF2, but r²SCAN+rVV10 has a magnetic state that is 3 meV an atom lower, which isn't used.", "method": "Plane-wave PAW DFT in our DFT code. rev-vdW-DF2 made the structures and vibrations, from starts that learned potentials proposed, and r²SCAN+rVV10, optB88-vdW and RPBE are single points on those structures. optB88-vdW is close kin to rev-vdW-DF2, so their agreement shows little. RPBE has no dispersion, so it binds large fragments too weakly, to the slab and to each other. A star marks what is adsorbed. Energies are electronic, with no zero-point energy unless they say so. PET-MAD ran with D3 dispersion. The slab is Rh100, with its lowest 50 atoms held, in a cell of 1.57 nm² by 27.5 Å, with a dipole correction. Its k-mesh is 2×2 shifted for structures and 3×3 for energies, which are extrapolated from a Gaussian smearing of 0.2 eV. Each energy had a search for lower electronic states. rev-vdW-DF2's also tested for a magnet, and the other methods have spin only where it found one. In a bond or a structure the slab's atoms are marked (s) and the layer's (l), and z is from the slab's highest atom under the layer alone. Atoms count as bonded within 1.22 times the sum of their covalent radii plus 0.1 Å, and hollows of different stacking aren't told apart. Wavenumbers are with the slab held still, so by the reduced mass the stretch of a bond to one of its atoms is too low, by up to about half where that atom is much the lighter. The layer is held still too, so the stretch of a heavy atom's bond to one of its light atoms can be several times too low. The layer's copies are spectators, and whatever the equation names is added to them. Every structure has that same count, which stay whole on the slab but are arranged anew, and its energy is taken against the layer alone, as its own search arranged it, which needn't be the lowest way. What is added can squeeze the spectators into the rest of a small cell, which can cost more than on a wide face at this coverage. Only a metal atom that is added, bare or in a complex, may bond to spectators, and not if one of its ligands is their like. Any other bond to one counts as another species, and so as another step. Whether such a layer would form, or last at a process's temperature, isn't tested here. Each reactant and product is at its lowest found, in a cell of its own with the whole layer. But Rh(hfac)(CO)2* was sought by landing the free molecule, so a lower form may lie behind a barrier. A path may pass through such a form, and the values still count from the given one.", "the_layer_alone_in_rev-vdW-DF2": {"copies_by_their_bonds": {"C to 1 Rh": 7}}, "search": "The learned potential PET-MAD began 18 scans and 40 guesses with the bonds half made, tried tops in 64 further arrangements of the spectators, and refined the lowest. DFT tried 3 of its lowest paths, and a lower one may exist. Moves between sites, of the spectators too, are taken to be faster than the step.", "known_errors": ["Against 15 barriers of small molecules on Ru, Rh, Ir and NiAl, derived from measurements (three are those of functionals that match molecular beams, one of them RPBE), the mean absolute error was 0.41 eV (46% of the mean size) in rev-vdW-DF2, 0.50 (55%) in r²SCAN+rVV10, 0.35 (39%) in optB88-vdW and 0.16 (18%) in RPBE. On average rev-vdW-DF2 put the 7 from the gas 0.56 eV (77%) too low, the 5 splittings on the surface 0.29 eV (31%) too low and the 3 recombinations 0.28 eV (22%) too high. In rev-vdW-DF2, 29 differences between them of over 0.2 eV (0.87 on average) were 58% off, and 86% had the right sign. So rev-vdW-DF2 missed our pass mark (0.2 eV and 25%, with differences under 50% off and 85% right in sign). RPBE met it. Trends between faces are barely tested. No measured case had a halogen, a precursor or a large ligand, or was on Mo or a silicide.", "In all 26 whole reactions that were checked against tabulated enthalpies (of metal halides, carbonyls and RuO₄), all four methods put the way from the gaseous precursor to the film too far uphill, by a mean 1.6 to 1.9 eV a molecule (47% to 57% of the mean size). Their spread doesn't show this error, and how it's shared among the steps is unknown.", "That check is of clean faces. Among spectators only two values were checked, water's binding among O on Ru and CO's barrier to burning among O on Rh (with 0.44 of a layer, against the measured 0.5), and the mean absolute error was 0.18 eV (20% of the mean size) in rev-vdW-DF2, 0.33 (37%) in r²SCAN+rVV10, 0.18 (21%) in optB88-vdW and 0.27 (30%) in RPBE. These are too few for a pass.", "A lower arrangement may exist. A fragment that is no step's reactant has seldom had such a start.", "Of 161 random states and tops on covered faces, a search twice as long from another seed found one lower by over 0.1 eV for 29 (18%), by 1.12 eV at most, and only a higher one for 25. It found one for 1 of the 2 that had none.", "In 14 random cases with no spin in the narrower cells, VASP's r²SCAN+rVV10 gave the saddles' heights over their two ends within 0.008 eV of this program's on average (1.0% of their mean size), and 0.04 eV at worst."], "outcome": "The top is a saddle that was converged on DFT's forces, with a negative curvature along its mode. DFT relaxations from its two sides gave the structures before and after it. Those could stop at 0.05 eV/Å, so either may be a shelf and no true minimum.", "top_above_the_reactants_eV": {"covered": {"rev-vdW-DF2": 0.1, "r²SCAN+rVV10": 0.06, "optB88-vdW": 0.18, "RPBE": 0.27, "range": "0.21 eV, 138% of their mean size (0.12 eV without RPBE)"}, "clean": {"rev-vdW-DF2": 0.4, "r²SCAN+rVV10": 0.44, "optB88-vdW": 0.38, "RPBE": 0.27}}, "top_above_the_free_molecule_eV": {"covered": {"rev-vdW-DF2": -2.2, "r²SCAN+rVV10": -2.89, "optB88-vdW": -2.22, "RPBE": 1.11, "range": "4.00 eV, 190% of their mean size (0.69 eV without RPBE)", "signs": "differ, but only by RPBE's"}, "clean": {"rev-vdW-DF2": -2.98, "r²SCAN+rVV10": -3.82, "optB88-vdW": -3.04, "RPBE": -0.14}}, "rise_of_the_top_from_the_clean_face_eV": {"rev-vdW-DF2": 0.78, "r²SCAN+rVV10": 0.93, "optB88-vdW": 0.81, "RPBE": 1.25, "range": "0.47 eV, 50% of their mean size (0.15 eV without RPBE)", "signs": "agree"}, "entrance": "PET-MAD pressed the molecule through the layer onto the slab and lifted it off in several ways, and DFT relaxed only the highest point of the lowest one or two, with the height of its centre held and springs that keep its bonds from stretching far, which can raise it. A point whose layer then moved by over 0.8 Å is passed over, so the easiest way in may be lower. It lay 4.8 Å from the slab, and at -0.11 eV against the free molecule in rev-vdW-DF2. So no clear barrier over the gas was seen, but the potential may hide one further in. The layer moved by up to 0.6 Å in that relaxation, so a point further in may lie higher.", "rates": {"about": "By transition-state theory, at kT/h over the highest in free energy of the top and the two sides, with no tunnelling, diffusion or count of equivalent paths. Where two fragments meet, a constant is per site, and is to be multiplied by both coverages. The adsorbate's atoms vibrate harmonically on a rigid slab, with imaginary modes and those under 50 cm⁻¹ raised to that, which understates the entropy of what is loosely bound. They leave out the layer's own vibrations and the entropy of its arrangements. The products apart have no energy here, so no rise to them is counted.", "°C": [200, 300, 400], "forward": {"rev-vdW-DF2_zero_point_change_to_the_top_eV": -0.03, "rev-vdW-DF2_prefactor_over_the_top_at_300_°C_per_s": "5.0e+12", "log10_rate_constant_per_s": {"rev-vdW-DF2": [12.0, 12.1, 12.2], "r²SCAN+rVV10": [12.4, 12.5, 12.5], "optB88-vdW": [11.1, 11.4, 11.6], "RPBE": [10.1, 10.6, 10.9], "range": [2.3, 1.9, 1.6], "range_without_RPBE": [1.3, 1.1, 0.9]}}, "from_the_gas": {"about": "Of an ideal gas that is trapped at every collision, and then either leaves or takes this step, on 15 sites a nm². It assumes a free way to where the path begins, which may be a ready hole in the layer, so the real chance may be orders of magnitude lower.", "collisions_per_site_and_s_at_10_Pa": [4200.0, 3800.0, 3500.0], "log10_chance_per_collision_if_the_way_in_is_free": {"rev-vdW-DF2": [0.0, 0.0, 0.0], "r²SCAN+rVV10": [0.0, 0.0, 0.0], "optB88-vdW": [0.0, 0.0, 0.0], "RPBE": [-18.4, -16.3, -14.7], "range": [18.4, 16.3, 14.7], "range_without_RPBE": [0.0, 0.0, 0.0]}}}, "in_rev-vdW-DF2": {"apart": {"Rh(hfac)(CO)2*": "Rh to 3 Rh; C to 1 Rh (×2)"}, "along_the_path": {"before": {"eV_against_the_top_on_the_structures_mesh": -0.13, "parting_Rh1–C4_Å": 2.01, "bonded": "Rh to 3 Rh; C to 1 Rh (×2)"}, "top": {"eV_against_the_top_on_the_structures_mesh": 0.0, "parting_Rh1–C4_Å": 2.13, "bonded": "Rh to 3 Rh; C to 1 Rh; C to 2 Rh"}, "after": {"eV_against_the_top_on_the_structures_mesh": -0.31, "parting_Rh1–C4_Å": 3.11, "bonded": "Rh to 3 Rh; C to 1 Rh; C to 3 Rh"}}, "at_the_top": {"bonds_to_the_slab_Å": {"Rh1–Rh(s)": [2.66, 2.68, 2.71], "C2–Rh(s)": [1.92], "C4–Rh(s)": [1.99, 2.29]}, "own_bonds_Å": {"Rh1–C2": 2.0, "C2–O3": 1.19, "Rh1–C4": 2.13, "C4–O5": 1.2, "Rh1–O6": 2.12, "O6–C7": 1.26, "C7–C8": 1.4, "C8–C10": 1.4, "Rh1–O11": 2.09, "C10–O11": 1.27, "C10–C12": 1.54, "C12–F13": 1.35, "C12–F14": 1.36, "C12–F15": 1.35, "C7–C16": 1.54, "C16–F17": 1.35, "C16–F18": 1.35, "C16–F19": 1.36}, "bader_charge_e": -0.77, "bader_charges_e": {"Rh1": 0.59, "C2": 0.82, "O3": -1.1, "C4": 0.7, "O5": -1.09, "O6": -1.07, "C7": 0.83, "C8": -0.02, "C10": 0.81, "O11": -1.07, "C12": 1.75, "F13": -0.63, "F14": -0.63, "F15": -0.62, "C16": 1.75, "F17": -0.63, "F18": -0.63, "F19": -0.62}, "work_function_eV": {"the_layer_alone": 4.4, "with_it": 4.75}, "wavenumbers_cm-1": "88i 30 34 38 42 45 65 78 81 100 108 122 132 146 162 186 218 233 239 245 250 262 310 328 339 380 390 414 451 468 477 489 504 511 561 570 654 693 715 740 789 799 929 1062 1077 1081 1119 1127 1141 1202 1269 1449 1518 1562 1667 1782 3155", "to_the_nearest_spectators_Å": ["O3–H(l) 2.40", "O5–H(l) 2.42", "O5–H(l) 2.47"], "structure_Å": "Rh1 0.00 0.00 2.09; C2 1.79 -0.88 1.88; O3 2.52 -1.18 2.75; C4 -0.92 -1.86 1.59; O5 -1.29 -2.48 2.55; O6 1.14 1.31 3.31; C7 0.75 1.81 4.40; C8 -0.49 1.66 5.04; H9 -0.62 2.10 6.02; C10 -1.55 0.95 4.47; O11 -1.63 0.43 3.32; C12 -2.83 0.76 5.31; F13 -2.72 1.22 6.57; F14 -3.88 1.41 4.73; F15 -3.16 -0.55 5.37; C16 1.83 2.65 5.12; F17 1.31 3.50 6.03; F18 2.53 3.39 4.23; F19 2.70 1.83 5.76; Rh(s) 0.03 1.50 -0.17; Rh(s) 1.45 -0.81 -0.02; Rh(s) -1.36 -0.82 -0.05; Rh(s) 0.03 -3.12 -0.07; H(l) 2.97 -3.47 2.17; H(l) -1.66 -4.88 2.46; H(l) -3.48 -1.35 2.46"}}, "notes": ["In RPBE the reactant lies above the free molecule at this structure, so barriers and rates from that state mean little there."], "run_times": ["a search for a fragment's layers with the learned potential PET-MAD (212 atoms): 8,177 s on 16 vCPUs (AMD EPYC).", "anneals by molecular dynamics, and relaxations with a learned potential, and not DFT (149 atoms): 92 s on one shared H100.", "relaxations with a learned potential, and not DFT (149 atoms): 2 s on one shared H100.", "rev-vdW-DF2 relaxation of a slab in our DFT code, 4 runs (149 atoms): 174 to 1,814 s each on 16 vCPUs (AMD EPYC, Intel Xeon).", "rev-vdW-DF2 single point on a slab in our DFT code, with a search for lower electronic states, 3 runs (149 atoms): 294 to 2,530 s each on 16 vCPUs (Intel Xeon).", "a search for a fragment's poses with the learned potential PET-MAD (119 atoms): 3,265 s on 16 vCPUs (Intel Xeon).", "a search for a step's saddles with the learned potential PET-MAD, 2 runs (119 to 168 atoms): 1,345 to 1,671 s each on 16 vCPUs (AMD EPYC, Intel Xeon).", "a search for a fragment's poses among spectators with the learned potential PET-MAD (168 atoms): 2,334 s on 16 vCPUs (AMD EPYC).", "rev-vdW-DF2 search for a saddle and its ends in our DFT code, with the learned potential PET-MAD choosing the steps (168 atoms): 2,102 s on 16 vCPUs (AMD EPYC).", "r²SCAN+rVV10 single point on a slab in our DFT code, with a search for lower electronic states, 2 runs (149 to 168 atoms): 725 to 924 s each on 16 vCPUs (Intel Xeon).", "optB88-vdW single point on a slab in our DFT code, with a search for lower electronic states, 2 runs (149 to 168 atoms): 115 to 298 s each on 16 vCPUs (AMD EPYC, Intel Xeon).", "RPBE single point on a slab in our DFT code, with a search for lower electronic states, 2 runs (149 to 168 atoms): 125 to 183 s each on 16 vCPUs (AMD EPYC).", "a run of our DFT code that needed more memory (168 atoms): 730 s on 16 vCPUs (Intel Xeon).", "rev-vdW-DF2 single point on a slab in our DFT code, with a search for lower electronic states (168 atoms): 588 s on 32 vCPUs (AMD EPYC).", "rev-vdW-DF2 force constants of an adsorbate by finite differences in our DFT code, 4 runs (168 atoms): 1,248 to 1,667 s each on 16 vCPUs (AMD EPYC, Intel Xeon)."]}